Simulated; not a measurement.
{"material": "amorphous Al₇₆Si₂₄ oxynitride with 48% N", "nominal_atomic_percent": {"Al": 32.95, "N": 27.19, "O": 29.45, "Si": 10.41}, "how_its_cells_were_made": "The learned potential PET-MAD-S 1.6 cooled 6 melts of about 102 atoms (starting temperature 3900 to 4100 K) at 85 to 91 K/ps, with its pressure corrected to DFT's, to 45% of their starting temperature, and then to 300 K in a few ps. VASP, in r²SCAN+rVV10 without spin, then relaxed each glass's atoms and volume at 0 K. Springs kept the hot anions from pairing. So fast a quench leaves more disorder than a real glass has, and the composition may really crystallise or unmix.", "cell": "Number 2 of 6. One cell's values scatter about the glass's.", "atoms_in_the_cell": {"Al": 34, "N": 28, "O": 31, "Si": 11}, "structure": {"method": "A learned potential's quench, last relaxed in r²SCAN+rVV10 by our DFT code.", "cubic_cell_side_angstrom": 10.327, "positions_angstrom": {"Al": [[6.78, 1.86, 6.63], [3.67, 9.24, 4.57], [6.12, 3.51, 1.87], [8.33, 6.85, 9.97], [0.8, 7.83, 4.73], [5.74, 7.89, 8.19], [4.21, 3.25, 7.87], [2.1, 1.31, 9.27], [4.87, 0.65, 1.88], [8.7, 9.95, 5.28], [3.07, 8.79, 9.8], [10.26, 8.47, 7.93], [8.89, 3.76, 3.16], [1.59, 0.31, 6.24], [7.89, 1.87, 9.7], [7.09, 5.17, 7.34], [7.76, 9.64, 8.23], [7.99, 0.96, 2.3], [4.39, 0.14, 7.54], [2.47, 7.92, 6.92], [2.19, 7.6, 2.2], [0.41, 1.91, 4.25], [4.68, 6.37, 1.24], [7.14, 6.1, 2.29], [9.01, 8.55, 2.55], [0.04, 2.77, 1.17], [1.82, 0.32, 1.86], [1.27, 5.05, 4.51], [6.1, 4.02, 4.73], [1.12, 6.57, 9.56], [6.18, 8.6, 3.55], [9.54, 4.2, 8.88], [4.13, 6.03, 8.72], [9.73, 1.39, 7.6]], "N": [[5.4, 4.65, 8.45], [1.83, 7.99, 8.67], [4.93, 2.5, 4.73], [8.7, 6.94, 1.62], [3.24, 9.71, 6.29], [8.55, 8.71, 6.72], [7.3, 3.66, 6.18], [7.14, 4.42, 3.22], [2.47, 3.74, 3.82], [7.85, 1.25, 7.99], [0.92, 1.03, 0.39], [6.5, 6.86, 6.81], [5.96, 7.63, 1.97], [2.98, 2.88, 9.14], [9.61, 9.91, 8.86], [6.16, 5.31, 0.86], [4.05, 7.01, 7.2], [7.14, 0.75, 5.15], [7.94, 5.13, 9.08], [6.31, 1.72, 2.46], [4.93, 10.12, 3.55], [7.16, 8.21, 9.54], [10.07, 3.82, 4.69], [1.75, 3.58, 1.17], [8.82, 5.82, 6.3], [9.63, 4.47, 1.64], [9.41, 2.02, 2.75], [4.61, 7.59, 9.87]], "O": [[1.16, 1.1, 7.79], [3.36, 6.4, 2.26], [2.08, 1.82, 5.41], [10.0, 0.86, 5.75], [1.24, 0.59, 3.44], [4.41, 3.78, 1.86], [5.08, 5.37, 5.03], [3.29, 1.48, 1.93], [9.69, 3.34, 7.32], [2.95, 5.54, 9.88], [4.9, 7.94, 4.78], [0.54, 6.38, 3.37], [2.58, 9.09, 1.2], [5.87, 9.56, 7.75], [7.65, 9.62, 2.84], [9.71, 8.77, 4.18], [5.11, 1.78, 7.43], [9.43, 2.75, 9.85], [7.44, 7.49, 4.38], [1.0, 6.77, 1.01], [6.65, 2.95, 0.03], [0.81, 4.8, 9.26], [5.44, 9.98, 0.58], [2.23, 8.44, 3.8], [1.62, 6.48, 5.63], [8.36, 0.65, 0.55], [10.1, 9.28, 1.39], [9.8, 7.07, 9.03], [3.36, 3.83, 6.47], [3.38, 0.05, 9.05], [0.9, 8.8, 6.34]], "Si": [[9.03, 4.17, 6.0], [5.05, 6.71, 5.86], [6.49, 4.51, 9.77], [2.2, 4.06, 9.98], [9.9, 10.29, 0.14], [2.97, 3.21, 2.26], [5.94, 8.45, 0.44], [5.84, 1.18, 4.11], [10.13, 6.0, 1.89], [3.28, 2.94, 5.12], [7.97, 7.25, 5.96]]}}, "density": {"method": "The volume that VASP's r²SCAN+rVV10 gave after the learned potential's quench.", "known_error": "It was 4% from the measured density (root mean square) in 45 oxide glasses and dense films.", "g_per_cm3": 3.19}, "thermal_conductivity": {"method": "Calculated by the harmonic theory of Allen and Feldman, in r²SCAN+rVV10 without spin, by our plane-wave PAW DFT code. That relaxed the cell's atoms again at its volume, to 0.003 eV/Å, and found its force constants by perturbation theory, at 500 eV and Γ. They were interpolated to 4×4×4 wavevectors, with the long-ranged forces of the Born charges. A mode's diffusivity sums its couplings to the others by the heat flux, and we gave that sum's delta function a Gaussian's standard deviation of 1.6 meV, which is four spacings of the lower half of the modes. The modes have Bose–Einstein statistics, and the structure is frozen at every temperature. Anharmonicity, the long free paths of sound waves, any electrons' heat and a film's interfaces are left out.", "known_error": "It usually reads low, and it failed its check on films. For about 55 bulk oxide glasses at room temperature, it gave a median 0.8 of the measured value, and 0.65 to 1.1 for eight in ten. About a quarter of those were measured as diffusivities, which we multiplied by our own heat capacities. For 19 oxide and nitride films the median was 0.8 too, but that range was 0.5 to 1.6, and it predicted the changes between one laboratory's films no better than assuming none. In–Zn and In–Ga–Zn oxides read 0.45 to 0.75, and no oxide of Hf or Zr could be checked. Other temperatures are nearly unchecked, and the cold values can be much lower still, as Si₃N₄'s was at 100 K.", "cautions": ["Some of these results are doubtful; see the notes after them."], "at_300_k_w_per_m_k": 1.5, "along_x_y_and_z_at_300_k_w_per_m_k": [1.5, 1.52, 1.49], "by_temperature_w_per_m_k": {"100 K": 0.566, "150 K": 0.91, "200 K": 1.17, "250 K": 1.36, "300 K": 1.5, "400 K": 1.69, "500 K": 1.79, "600 K": 1.86}, "notes_on_the_results": {"cautions": ["In this cell, halving or doubling the Gaussian changes the value at 100 K by 15%."]}}, "dielectric_response": {"method": "Perturbation theory in r²SCAN+rVV10 by our DFT code, on a shifted 2×2×2 mesh, with the ions' part from the harmonic modes at Γ. One soft mode can dominate that part in a cell.", "known_error": "These weren't themselves checked against measurements. In 356 oxide cells both constants were a median 2% above those of a method in VASP, whose static constant erred by about 25% against measured oxides. That one was 1.6 to 1.8 times too high for five of nine films with much La or Zr, and only 0.4 to 0.6 of the four highest measured constants, those of Nb₂O₅, SrTa₂O₆, LaLuO₃ and a bismuth borate.", "electronic_dielectric_constant": 3.52, "static_dielectric_constant": 9.66, "mean_born_charges_e": {"Al": 2.78, "N": -2.34, "O": -2.02, "Si": 3.06}}, "run_times": ["r²SCAN+rVV10 relaxation, perturbation theory with a field and Allen–Feldman sums in our DFT code (104 atoms): 457 s on 16 vCPUs (AMD EPYC)."]}